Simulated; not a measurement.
{"formula": "Sb2OSe2", "space_group": "C2/m", "property": "electric field gradients and quadrupole couplings", "method": {"name": "r²SCAN+rVV10", "program": "dft", "known_error": "In our tests on 74 crystals, 83 quadrupole couplings of various elements lay typically 10% from the measured ones, and within 25% four times in five, though small ones can be far off."}, "notes": ["The gradients are for atoms at rest. Vzz is the tensor's principal value of largest size. A coupling is the size of eQVzz/h, for the isotope's tabulated quadrupole moment Q (Stone, IAEA, INDC(NDS)-0833, 2021). A site's number counts its element's sites in the structure's order.", "Spin–orbit coupling is left out, which can move the gradients at and beside Sb. In our tests it moved some heavy elements' by next to nothing, and Bi's in Bi₂Se₃ by over half.", "The remaining notes are on the crystal's structure and ground state.", "Without spin–orbit coupling, a narrow gap in r²SCAN+rVV10 of a compound of Sb, Te, Hg or Tl can be too wide as well as too narrow."], "values": {"sites": {"Sb1": {"Vzz_1e21_V_per_m2": -19.5, "asymmetry": 0.02, "Vzz_axis": "towards a neighbouring Se", "isotope": "121Sb", "quadrupole_coupling_size_MHz": 257, "highest_NQR_line_MHz": 77.0}, "Sb2": {"Vzz_1e21_V_per_m2": -30.5, "asymmetry": 0.52, "Vzz_axis": "at 45° to its shortest bond (to O)", "isotope": "121Sb", "quadrupole_coupling_size_MHz": 401, "highest_NQR_line_MHz": 115}, "O": {"Vzz_1e21_V_per_m2": -8.34, "asymmetry": 0.28, "isotope": "17O", "quadrupole_coupling_size_MHz": 5.16, "highest_NQR_line_MHz": 1.53}, "Se1": {"Vzz_1e21_V_per_m2": 23.3, "asymmetry": 0.12}, "Se2": {"Vzz_1e21_V_per_m2": 10.2, "asymmetry": 0.73}}}, "structure": {"cell": {"a": 11.375, "b": 4.106, "c": 10.528, "beta": 103.53}, "sites": [["Sb", "4i", 0.1144, 0, 0.3786], ["Sb", "4i", 0.2009, 0, 0.8713], ["O", "4i", 0.2587, 0, 0.0677], ["Se", "4i", 0.3462, 0, 0.413], ["Se", "4i", 0.413, 0, 0.8119]], "relaxed_in": "r²SCAN+rVV10", "starting_structure": "a calculated one, made by putting other elements into a structure from the Materials Project or the Crystallography Open Database and relaxing it with the learned potential PET-OMat"}, "ground_state": {"method": "r²SCAN+rVV10", "program": "dft", "energy_above_hull_meV_per_atom": 6, "magnetic_order": "none"}, "notes_on_the_results": {"notes": ["By Löwdin's projections, Sb1's p orbital along the axis of Vzz holds 0.90 electrons, and the two across it 0.79 each on average; Sb2's p orbital along the axis of Vzz holds 0.90 electrons, and the two across it 0.59 each on average. These counts move charge from anions to cations, so they compare only between sites with like neighbours, and to about 0.03 electron. In our tests such counts followed large changes of a gradient, but not always those of about 10%."]}, "run_times": {"this_property": ["r²SCAN+rVV10 single point with electric field gradients (10 atoms, 180 k-points): 9 s on 16 vCPUs (AMD EPYC).", "r²SCAN+rVV10 single point (10 atoms, 180 k-points): 12 s on 16 vCPUs (AMD EPYC).", "Together these used 5.6 vCPU-minutes."]}}